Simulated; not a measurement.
{"formula": "Rb3SeF7", "space_group": "P4/mbm", "property": "Bader charges", "method": {"name": "r²SCAN, with Bader's analysis of the density", "program": "our DFT code", "known_error": "In our tests on over 100 crystals, our DFT code's and VASP's mean charges of an element differed by 0.01 e in the median, and by about 0.3 e at most, in perchlorates, where our DFT code's match a calculation with all the electrons."}, "notes": ["Sites are numbered by element in the order of the structure's list, and are given only where an element's atoms differ by 0.05 e or more.", "A Bader charge is not an oxidation state: in a salt it's usually smaller, and in an alloy it also counts how the atoms share the space.", "Our own script averages the atoms' charges, and gives any maximum of the density on a bond between two like atoms of a non-metal or metalloid to those atoms.", "The remaining notes are on the crystal's structure and ground state.", "The gap of a halide in r²SCAN is typically 25 to 35% too narrow, by our tests."], "structure": {"cell": {"a": 8.152, "c": 6.015}, "sites": [["Rb", "2a", 0, 0, 0], ["Rb", "4h", 0.1884, 0.6884, 0.5], ["Se", "2d", 0, 0.5, 0], ["F", "2b", 0, 0, 0.5], ["F", "4g", 0.1684, 0.6684, 0], ["F", "8k", 0.3843, 0.8843, 0.2345]], "relaxed_in": "r²SCAN", "starting_structure": "a calculated one from the Alexandria database"}, "values": {"mean_charges_e": {"Rb": 0.92, "Se": 2.32, "F": -0.72}, "charges_of_unlike_sites_e": {"F1": -0.89, "F2": -0.69, "F3": -0.7}, "mean_basin_volumes_Å3": {"Rb": 26.0, "Se": 9.4, "F": 16.1}}, "ground_state": {"method": "r²SCAN", "program": "our DFT code", "energy_above_hull_meV_per_atom": 14, "magnetic_order": "none"}, "run_times": {"this_property": ["Our DFT code, r²SCAN single point with Bader charges (22 atoms, 96 k-points): 32 s on 4 vCPUs (Intel Xeon)."]}}